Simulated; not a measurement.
{"formula": "Cs2SrU2S7", "space_group": "I4/mmm", "property": "band gap", "method": {"name": "HSE06, without phonons or spin–orbit coupling", "program": "dft", "known_error": "We have no test on such magnets, and in our tests on four magnetic dioxides of actinides HSE06 missed the measured gap by 0.3 eV on average."}, "notes": ["Whether the gap is direct is judged in the zone of the magnetic cell, which is twice as large as the crystal's primitive cell and folds its bands.", "Spin–orbit coupling, which is left out, splits a partly filled f shell, and may change this gap markedly.", "The remaining notes are on the crystal's structure and ground state.", "A partly filled 5f shell has several states in r²SCAN, and a calculation can end in one that is up to 0.1 eV per atom above the lowest, with another gap and another ranking of the magnetic orders.", "The ground state's moments on uranium are the spins alone, without the orbital moments that spin–orbit coupling brings. The real moments on uranium, and their order, may be quite different, or they may vanish.", "r²SCAN puts the filled 5f levels of uranium too high and the empty ones too low, so the real gap may be much wider than r²SCAN's.", "r²SCAN+rVV10 can choose the wrong magnetic order, or give one to a crystal that really has none."], "caution": "The crystal's structure or ground state is in some doubt; see the notes after the results.", "values": {"band_gap_eV": 1.98, "gap_type": "direct", "least_direct_gap_eV": 1.98, "band_gap_with_spin_orbit_eV": null}, "structure": {"cell": {"a": 5.208, "c": 27.178}, "sites": [["Cs", "4e", 0, 0, 0.185], ["Sr", "2a", 0, 0, 0], ["U", "4e", 0, 0, 0.4055], ["S", "2b", 0, 0, 0.5], ["S", "4e", 0, 0, 0.315], ["S", "8g", 0, 0.5, 0.0826]], "relaxed_in": "r²SCAN+rVV10", "starting_structure": "a calculated one from the Alexandria database"}, "ground_state": {"method": "r²SCAN+rVV10", "program": "dft", "energy_above_hull_meV_per_atom": 39, "band_gap_eV": 1.17, "band_gap_with_spin_orbit_eV": 0.85, "magnetic_order": "antiferromagnetic", "kind_of_order_is_decided_in_this_method": false}, "notes_on_the_results": {"notes": ["HSE06 with spin–orbit coupling isn't set up here for magnets. The change that the coupling makes in r²SCAN+rVV10 would leave a gap of 1.66 eV, but what it does to this partly filled shell there needn't hold in HSE06.", "The remaining notes are on the crystal's structure and ground state.", "Its orders lie further apart than couplings of spins could put them, mostly by their fillings of the 5f orbitals, so the order is in doubt."]}, "run_times": {"this_property": ["HSE06 single point with band energies, 2 runs (24 atoms, 15 k-points, bands at 6 k-points, spin-polarised): 5.5 to 8.8 min each on 32 vCPUs.", "PBEsol+U single point, 2 runs (24 atoms, 6 k-points, spin-polarised): 18 to 21 s each on 4 vCPUs (AMD EPYC).", "PBEsol+U search for the lowest filling of the orbitals (24 atoms, 6 k-points, spin-polarised, light settings): 40 s on 4 vCPUs (Intel Xeon).", "Together these used 7.7 vCPU-hours."]}}